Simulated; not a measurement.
{"formula": "CuAsTeO6", "space_group": "P-31c", "property": "Bader charges", "method": {"name": "r²SCAN+U (U = 3 eV on Cu), with Bader's analysis of the density", "program": "our DFT code", "known_error": "In our tests on over 100 crystals, our DFT code's and VASP's mean charges of an element differed by 0.01 e in the median, and by about 0.3 e at most, in perchlorates, where our DFT code's match a calculation with all the electrons."}, "notes": ["A Bader charge is not an oxidation state: in a salt it's usually smaller, and in an alloy it also counts how the atoms share the space.", "Our own script averages the atoms' charges, and gives any maximum of the density on a bond between two like atoms of a non-metal or metalloid to those atoms.", "Electrons between the atoms, as in an electride, count as an atom's unless the density has a maximum there.", "The values leave out spin–orbit coupling."], "caution": "The crystal's structure or ground state is in some doubt; see the notes after the results.", "values": {"mean_charges_e": {"Cu": 0.87, "As": 2.81, "Te": 3.35, "O": -1.17}, "mean_basin_volumes_Å3": {"Cu": 12.1, "As": 6.1, "Te": 8.9, "O": 12.6}}, "structure": {"cell": {"a": 4.997, "c": 9.517}, "sites": [["Cu", "2b", 0, 0, 0], ["As", "2c", "1/3", "2/3", 0.25], ["Te", "2d", "2/3", "1/3", 0.25], ["O", "12i", 0.0139, 0.376, 0.1401]], "relaxed_in": "r²SCAN+U (U = 3 eV on Cu)", "starting_structure": "a calculated one from the Alexandria database"}, "ground_state": {"method": "r²SCAN+U", "program": "our DFT code", "energy_above_hull_meV_per_atom": 91, "magnetic_order": "none"}, "notes_on_the_results": {"notes": ["The remaining notes are on the crystal's structure and ground state.", "The crystal comes out as a metal with its U, which suits insulators: a U favours moments, and an order of charges or orbitals that would open a gap can be missed."]}, "run_times": {"this_property": ["Our DFT code, r²SCAN+U single point with Bader charges (18 atoms, 600 k-points): 16 s on 16 vCPUs (AMD EPYC)."]}}